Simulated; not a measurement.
{"formula": "Ba2Gd2Co4O11", "space_group": "P2/m", "property": "magnetic ground state among collinear orders", "method": {"name": "r²SCAN+U (U = 2.3 eV on Co)", "program": "dft", "known_error": "On oxides and halides with a U in our tests, it told rightly whether a magnet has a net moment or is an antiferromagnet in 158 of 184, missed measured ordered moments by 0.3 μB on average, and gave an order to 10 of 11 that really have none. Its competing phases and elements may have used any of our builds. Put on one zero, their energies agreed within 0.13 meV per atom in nine of ten, but about one magnetic run in fifty ended in another state."}, "notes": ["The moments are spins alone, and a site's is that within a sphere whose radius is about 0.4 of its atom's shortest bond.", "A label such as Co1 counts that element's sites, in the structure's order.", "With a U, an order of the d orbitals can distort a crystal far more than it really does."], "caution": "Some of these results are doubtful; see the notes after them.", "values": {"magnetic_order": "antiferromagnetic", "kind_of_order_is_decided_in_this_method": false, "net_moment_μB_per_formula_unit": 0.0, "site_moments_μB": {"Gd": [6.91, -6.91], "Co1": [2.16, -2.16], "Co2": [2.61, -2.61], "O1": [0.03, -0.03], "O2": [0.06, -0.06], "O4": [0.04, -0.04], "O5": [0.06, -0.06], "O6": [0.11, -0.11], "O7": [0.17, -0.17]}, "list_of_orders": [{"order": "the ground state's order (spins opposed in all of the Co–Co pairs at 3.69 Å, none at 3.76 Å, none at 3.87 Å, 1/3 at 3.91 Å, none of the Gd–Gd pairs at 3.58 Å, all at 4.22 Å and none of the Co–Gd pairs at 3.25 Å)", "energy_meV_per_magnetic_atom": -49}, {"order": "spins opposed in all of the Co–Co pairs at 3.69 Å, none at 3.76 Å, none at 3.87 Å, 1/3 at 3.91 Å, none of the Gd–Gd pairs at 3.58 Å, all at 4.22 Å and all of the Co–Gd pairs at 3.25 Å", "energy_meV_per_magnetic_atom": -48}, {"order": "spins opposed in all of the Co–Co pairs at 3.69 Å, none at 3.76 Å, none at 3.87 Å, 1/3 at 3.91 Å, none of the Gd–Gd pairs at 3.58 Å, none at 4.22 Å and none of the Co–Gd pairs at 3.25 Å", "energy_meV_per_magnetic_atom": -44}, {"order": "parallel spins", "energy_meV_per_magnetic_atom": 0}, {"order": "Co opposed to Gd (spins opposed in none of the Co–Co pairs at 3.69 Å, none at 3.76 Å, none at 3.87 Å, none at 3.91 Å, none of the Gd–Gd pairs at 3.58 Å, none at 4.22 Å and all of the Co–Gd pairs at 3.25 Å)", "energy_meV_per_magnetic_atom": 0.0}, {"order": "spins opposed in all of the Co–Co pairs at 3.69 Å, all at 3.76 Å, all at 3.87 Å, all at 3.91 Å, none of the Gd–Gd pairs at 3.58 Å, none at 4.22 Å and half of the Co–Gd pairs at 3.25 Å", "energy_meV_per_magnetic_atom": 37}]}, "structure": {"cell": {"a": 7.612, "b": 3.911, "c": 7.815, "beta": 90.27}, "sites": [["Ba", "2m", 0.0002, 0, 0.7504], ["Gd", "2m", 0.4974, 0, 0.7717], ["Co", "2n", 0.2528, 0.5, 0.0012], ["Co", "2n", 0.2571, 0.5, 0.4992], ["O", "1b", 0, 0.5, 0], ["O", "1e", 0.5, 0.5, 0], ["O", "1f", 0, 0.5, 0.5], ["O", "2m", 0.2746, 0, 0.9999], ["O", "2m", 0.3062, 0, 0.5025], ["O", "2n", 0.2984, 0.5, 0.7295], ["O", "2n", 0.3048, 0.5, 0.2723]], "relaxed_in": "r²SCAN+U (U = 2.3 eV on Co)", "starting_structure": "a calculated one from the Materials Project"}, "measured": ["The measured magnetic order of its Co atoms is antiferromagnetic, down to 2 K, by SQUID magnetometry, on a detwinned single crystal (Taskin et al., arXiv:cond-mat/0501706, 2005).", "A real order can be non-collinear, or repeat over a longer distance than any of the few arrangements that are calculated."], "ground_state": {"method": "r²SCAN+U", "program": "dft", "energy_above_hull_meV_per_atom": 54}, "notes_on_the_results": {"notes": ["By their coarse meshes of k-points, the list's energies can be several meV off.", "The crystal's structure is within 0.1 Å of space group Pmmm.", "The crystal's relaxation began in space group Pmmm with 19 atoms in the primitive cell, and didn't keep that symmetry.", "The magnetic order is undecided, since the lowest states are too close to rank with confidence. One of them has a net moment of 18.9 μB per formula unit, and the values are for another. Co spins are opposed in all of the Co2–Co2 pairs at 3.70 Å and in none of the Co1–Co1 pairs at 3.76 Å. Gd spins are parallel out to 3.91 Å, and opposed in all of the Gd–Gd pairs at 4.25 Å and in none at 5.29 Å. The pairs of Co spins that O bridges at over 140° are Co–O–Co at 3.76 Å (180°) and 3.85 Å (180°), all parallel; Co–O–Co at 3.89 Å (158°), all opposed; and Co–O–Co at 3.91 Å (158 to 180°), 1/7 opposed.", "This is the lowest state found from 44 collinear starts. The list's distances and energies, per Gd or Co atom, are from rougher runs with fewer k-points, on the structure relaxed from parallel spins. With the two compared states relaxed and with the full k-points, this state lies 51 meV per Gd or Co atom below parallel spins. The list leaves out further states, from −44 up.", "The electrons with a U may settle in several states, and this is the lowest that a search found in this cell. The orbitals with a U have less symmetry than the starting structure, and the atoms were free to follow. A run that starts from free atoms' orbitals, with high parallel spins, ends instead in another metallic state. That lies 3 meV per atom above the lowest state that a search of the orbitals finds, with both on a starting guess that a learned potential had relaxed and DFT hadn't.", "The crystal comes out as a metal with its U, which suits insulators: a U favours moments, and an order of charges or orbitals that would open a gap can be missed."]}}